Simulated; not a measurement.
{"formula": "ZrCo6As4", "space_group": "P-6m2", "property": "altermagnetism and spin splitting", "method": {"name": "r²SCAN", "program": "dft", "known_error": "Its classing of a given order agreed with a second analysis for all 137 antiferromagnets in our tests, so it is as sure as the calculated order and structure."}, "notes": ["The remaining notes are on the crystal's structure and ground state.", "r²SCAN puts the magnetic metals Cr, Fe and Co too low in energy beside many of their compounds, so one that has been made can seem unstable, most of all where that element is among its competing phases.", "r²SCAN can give a metal moments that are too large, or that the real one lacks, and can choose the wrong order."], "caution": "The crystal's structure or ground state is in some doubt; see the notes after the results.", "values": {"is_altermagnet": false, "largest_spin_moment_within_a_sphere_μB": 1.01}, "structure": {"cell": {"a": 6.748, "c": 3.624}, "sites": [["Zr", "1a", 0, 0, 0], ["Co", "3j", 0.5335, 0.4665, 0], ["Co", "3k", 0.2005, 0.7995, 0.5], ["As", "1c", "1/3", "2/3", 0], ["As", "3k", 0.8131, 0.1869, 0.5]], "relaxed_in": "r²SCAN", "starting_structure": "a calculated one from the Alexandria database"}, "ground_state": {"method": "r²SCAN", "program": "dft", "energy_above_hull_meV_per_atom": 61, "magnetic_order": "antiferromagnetic", "kind_of_order_is_decided_in_this_method": false}, "notes_on_the_results": {"notes": ["In the calculated order, spins are opposed in 2/3 of the Co1–Co1 pairs at 2.70 Å and in none of the Co1–Co2 pairs at 2.74 Å. An element's sites are numbered as they come in the structure. The real crystal's pattern can be another.", "It isn't an altermagnet, since a translation takes one spin's atoms to the other's, which makes the two spins' bands the same at every k-point. None of the orders that were searched is one.", "The remaining notes are on the crystal's structure and ground state.", "The magnetic order is undecided, since the lowest states are too close to rank with confidence.", "In its magnetic order, a distortion shifts atoms by up to 0.01 Å, which is averaged out in the structure that is given."]}}